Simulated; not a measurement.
{"formula": "K4(CO3)2·3H2O", "space_group": "C2/c", "property": "electric field gradients and quadrupole couplings", "method": {"name": "r²SCAN+rVV10", "program": "dft", "known_error": "In our tests on 74 crystals, 83 quadrupole couplings of various elements lay typically 10% from the measured ones, and within 25% four times in five, though small ones can be far off."}, "notes": ["The gradients are for atoms at rest. Vzz is the tensor's principal value of largest size. A coupling is the size of eQVzz/h, for the isotope's tabulated quadrupole moment Q (Stone, IAEA, INDC(NDS)-0833, 2021). A site's number counts its element's sites in the structure's order.", "Our tests had no ²H. Where water or a CH₃, NH₃ or NH₄ group turns, a measured coupling is an average, and can be far smaller.", "The remaining notes are on the crystal's structure and ground state.", "The gap in r²SCAN+rVV10 is typically 20 to 30% too narrow, by our tests."], "caution": "Some of these results are doubtful; see the notes after them.", "values": {"sites": {"K1": {"Vzz_1e21_V_per_m2": -1.03, "asymmetry": 0.66, "Vzz_axis": "at 84° to the line to its nearest atom, an H", "isotope": "39K", "quadrupole_coupling_size_MHz": 1.5, "highest_NQR_line_MHz": 0.801}, "K2": {"Vzz_1e21_V_per_m2": -1.42, "asymmetry": 0.42, "Vzz_axis": "at 27° to its shortest bond (to O)", "isotope": "39K", "quadrupole_coupling_size_MHz": 2.07, "highest_NQR_line_MHz": 1.07}, "K3": {"Vzz_1e21_V_per_m2": -1.16, "asymmetry": 0.9, "Vzz_axis": "at 14° to the line to its nearest atom, an H", "isotope": "39K", "quadrupole_coupling_size_MHz": 1.69, "highest_NQR_line_MHz": 0.953}, "H1": {"Vzz_1e21_V_per_m2": 3.22, "asymmetry": 0.13, "isotope": "2H", "quadrupole_coupling_size_MHz": 0.223, "highest_NQR_line_MHz": 0.174}, "H2": {"Vzz_1e21_V_per_m2": 3.08, "asymmetry": 0.09, "isotope": "2H", "quadrupole_coupling_size_MHz": 0.213, "highest_NQR_line_MHz": 0.164}, "H3": {"Vzz_1e21_V_per_m2": 2.86, "asymmetry": 0.12, "isotope": "2H", "quadrupole_coupling_size_MHz": 0.197, "highest_NQR_line_MHz": 0.154}, "C": {"Vzz_1e21_V_per_m2": 3.05, "asymmetry": 0.16}, "O1": {"Vzz_1e21_V_per_m2": -12.6, "asymmetry": 0.8, "isotope": "17O", "quadrupole_coupling_size_MHz": 7.8, "highest_NQR_line_MHz": 2.13}, "O2": {"Vzz_1e21_V_per_m2": -12.6, "asymmetry": 0.84, "isotope": "17O", "quadrupole_coupling_size_MHz": 7.82, "highest_NQR_line_MHz": 2.12}, "O3": {"Vzz_1e21_V_per_m2": -11.7, "asymmetry": 0.94, "isotope": "17O", "quadrupole_coupling_size_MHz": 7.26, "highest_NQR_line_MHz": 1.94}, "O4": {"Vzz_1e21_V_per_m2": 12.1, "asymmetry": 0.9, "isotope": "17O", "quadrupole_coupling_size_MHz": 7.47, "highest_NQR_line_MHz": 2.01}, "O5": {"Vzz_1e21_V_per_m2": -12.3, "asymmetry": 0.97, "isotope": "17O", "quadrupole_coupling_size_MHz": 7.62, "highest_NQR_line_MHz": 2.03}}}, "structure": {"cell": {"a": 11.743, "b": 13.552, "c": 7.032, "beta": 120.51}, "sites": [["K", "4e", 0, 0.1135, 0.25], ["K", "4e", 0, 0.8159, 0.25], ["K", "8f", 0.1448, 0.3506, 0.5434], ["H", "8f", 0.0689, 0.453, 0.8481], ["H", "8f", 0.1771, 0.0275, 0.6287], ["H", "8f", 0.2128, 0.0721, 0.0478], ["C", "8f", 0.1913, 0.3249, 0.1509], ["O", "4e", 0, 0.4998, 0.25], ["O", "8f", 0.1047, 0.2693, 0.1546], ["O", "8f", 0.1478, 0.041, 0.08], ["O", "8f", 0.1748, 0.3566, 0.9643], ["O", "8f", 0.2033, 0.1506, 0.6663]], "relaxed_in": "r²SCAN+rVV10", "starting_structure": "a measured one from the Crystallography Open Database"}, "ground_state": {"method": "r²SCAN+rVV10", "program": "dft", "energy_above_hull_meV_per_atom": 0, "magnetic_order": "none"}, "notes_on_the_results": {"notes": ["Where the asymmetry is near 1, Vzz's sign and axis say little."]}, "run_times": {"this_property": ["r²SCAN+rVV10 single point with electric field gradients (42 atoms, 90 k-points): 18 s on 16 vCPUs (AMD EPYC)."]}}